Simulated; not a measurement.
{"formula": "HfZrFe2", "space_group": "P4/mmm", "property": "Bader charges", "method": {"name": "r²SCAN, with Bader's analysis of the density", "program": "our DFT code", "known_error": "In our tests on over 100 crystals, our DFT code's and VASP's mean charges of an element differed by 0.01 e in the median, and by about 0.3 e at most, in perchlorates, where our DFT code's match a calculation with all the electrons."}, "notes": ["A Bader charge is not an oxidation state: in a salt it's usually smaller, and in an alloy it also counts how the atoms share the space.", "Our own script averages the atoms' charges, and gives any maximum of the density on a bond between two like atoms of a non-metal or metalloid to those atoms.", "Electrons between the atoms, as in an electride, count as an atom's unless the density has a maximum there.", "The values leave out spin–orbit coupling.", "The remaining notes are on the crystal's structure and ground state.", "r²SCAN puts the magnetic metals Cr, Fe and Co too low in energy beside many of their compounds, so one that has been made can seem unstable, most of all where that element is among its competing phases.", "r²SCAN can give a metal moments that are too large, or that the real one lacks, and can choose the wrong order."], "values": {"mean_charges_e": {"Hf": 1.22, "Zr": 1.27, "Fe": -1.25}, "mean_basin_volumes_Å3": {"Hf": 14.4, "Zr": 13.9, "Fe": 17.4}}, "structure": {"cell": {"a": 4.49, "c": 3.128}, "sites": [["Hf", "1a", 0, 0, 0], ["Zr", "1c", 0.5, 0.5, 0], ["Fe", "2e", 0, 0.5, 0.5]], "relaxed_in": "r²SCAN", "starting_structure": "a calculated one from the Alexandria database"}, "ground_state": {"method": "r²SCAN", "program": "our DFT code", "energy_above_hull_meV_per_atom": 117, "magnetic_order": "antiferromagnetic"}, "run_times": {"this_property": ["Our DFT code, r²SCAN single point with Bader charges (8 atoms, 720 k-points, spin-polarised): 81 s on 4 vCPUs (Intel Xeon)."]}}